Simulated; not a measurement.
{"formula": "CdSiP2", "space_group": "I-42d", "property": "relaxed structure and ground state", "method": {"name": "r²SCAN+D4", "program": "dft", "in_general": "The crystal is relaxed with density functional theory in a plane-wave PAW code, using r²SCAN+D4, with spin. That is r²SCAN, a meta-GGA functional, with the D4 correction for dispersion forces. DFT starts from a learned potential's guess (PET-MAD or PET-OMat) where that lies near the starting structure, and from the starting structure too where the guess goes far. A few collinear magnetic orders are tried wherever a moment survives, and the relaxation keeps the starting symmetry unless such an order lowers it. All this is at 0 K, for perfectly ordered crystals, without zero-point energy, spin–orbit coupling or a Hubbard U. D4 adds an attraction between pairs of atoms, whose strength goes by their elements, their numbers of neighbours and their estimated charges, and a term for triples. For many elements the pairs' strength can change abruptly with the number of neighbours, which put steps of up to 40 meV per atom in the energies of their measured crystals as we scaled the cells. Such steps turned up with Be, Na, Mg, K, Ca, Cr, Mn, Fe, Co, Ni, Rb, Sr, Tc, Ru, Pd, In, Sn, Cs, Ba, Eu, Re, Os, Tl and Pb, though seldom with some of them. Smaller ones, of up to about 7 meV per atom, also turned up with some of the other elements, most often Mo and W."}, "structure": {"cell": {"a": 5.675, "c": 10.44}, "sites": [["Cd", "4a", 0, 0, 0], ["Si", "4b", 0, 0, 0.5], ["P", "8d", 0.2958, 0.25, 0.125]], "relaxed_in": "r²SCAN+D4", "starting_structure": "a calculated one from the Open Quantum Materials Database", "before_relaxation": {"space_group": "I-42d", "cell": {"a": 5.714, "c": 10.494}, "sites": [["Cd", "4a", 0, 0, 0], ["Si", "4b", 0, 0, 0.5], ["P", "8d", 0.296, 0.25, 0.125]]}}, "values": {"volume_Å3_per_atom": 21.01, "density_g_per_cm3": 4.0, "formation_energy_eV_per_atom": -0.289, "band_gap_eV": 1.58, "least_direct_gap_eV": 1.58, "magnetic_order": "none"}, "notes_on_the_results": {"notes": ["Relaxed CdSiP₂: space group I-42d, 8 atoms in the primitive cell, 21.01 Å³ per atom, 4.00 g/cm³", "Neighbours: Cd has 4 P at 2.56 Å [CdP₄ tetrahedron, angles 105 to 119°]. Si has 4 P at 2.25 Å [SiP₄ tetrahedron]. P has 2 Si at 2.25 Å (118° apart) and 2 Cd at 2.56 Å. The shortest Cd–Cd distance is 3.86 Å, Cd–Si 3.86 Å and Si–Si 3.86 Å.", "Formation energy: −0.289 eV per atom, from hcp Cd (space group P6_3/mmc), Si (space group Fd-3m) and black P (space group Cmce; measured enthalpies start from red P or else from white P, which lies higher).", "Magnetism: no moments survive from a start with parallel spins.", "Band gap (r²SCAN+D4): 1.58 eV, direct, at Γ."]}, "run_times": {"this_calculation": ["r²SCAN+D4 single point, 2 runs (8 atoms): 11 s (245 k-points) and 25 s (75 k-points, spin-polarised) on 4 vCPUs (Intel Xeon).", "r²SCAN+D4 relaxation (8 atoms, 75 k-points, 4 steps): 20 s on 4 vCPUs (Intel Xeon).", "r²SCAN+D4 single point with band energies, 2 runs (8 atoms, 75 k-points): 4 s (bands at 3 k-points) and 9 s (bands at 50 k-points) on 4 vCPUs (AMD EPYC).", "Together these used 4.6 vCPU-minutes."]}}